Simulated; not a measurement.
{"formula": "RbHfF5", "space_group": "Cmce", "property": "point defect", "of": {"defect": "interstitial Rb"}, "method": {"name": "DD-RSH-CAM supercell at one k-point, with the atoms held where r²SCAN left them after a search in PBEsol, and corrected for its size", "program": "VASP 6.6.1, with our DFT code for the band gap and the permittivities, and pydefect 0.10.1 for the correction"}, "notes": ["Charges from +1 to −1 were calculated, in a supercell of 84 atoms whose images lie 11.1 Å apart. There, at one mean-value k-point, away from Γ, VASP relaxed six defect structures with PBEsol, and then, with r²SCAN, the best at each charge that the defect held. A relaxation stops, often at its first step in the second functional, once it is predicted to gain under 4 meV more in the first or 8 meV in the second, and that gain is counted. One that runs out of steps may have up to 50 meV left. The size correction (after Kumagai and Oba) uses a static permittivity of 6.3 to 9.2 by axis.", "Only its likeliest places were calculated, so a lower one may have been missed. Only the nearest neighbours are listed, so longer bonds may be left out.", "The remaining notes are on the crystal's structure and ground state.", "The gap of a halide in r²SCAN is typically 25 to 35% too narrow, by our tests."], "values": {"host_band_gap_eV": 13.19, "stable_charges": [1, 0], "further_charges_may_be_stable": true, "transition_levels": [{"charges": "+1/0", "above_valence_band_eV": 11.17, "below_conduction_band_eV": 2.02}]}, "structure": {"cell": {"a": 13.326, "b": 7.921, "c": 7.917}, "sites": [["Rb", "8d", 0.2033, 0, 0], ["Hf", "8f", 0, 0.1621, 0.3385], ["F", "8d", 0.4121, 0, 0], ["F", "8f", 0, 0.063, 0.7907], ["F", "8f", 0, 0.2096, 0.0643], ["F", "16g", 0.1443, 0.2142, 0.2895]], "relaxed_in": "r²SCAN", "starting_structure": "a measured one from the Crystallography Open Database"}, "ground_state": {"method": "r²SCAN", "program": "our DFT code", "energy_above_hull_meV_per_atom": 0, "magnetic_order": "none"}, "notes_on_the_results": {"notes": ["VASP then ran DD-RSH-CAM on two of the defect's structures and on the perfect cell, with the atoms held. Those are the states that were stable in r²SCAN or might become so, and the hybrid hasn't tested any other charge. The valence-band top is the perfect cell's highest level, moved by r²SCAN's step from its k-point to the true top, and the gap of 13.2 eV is DD-RSH-CAM's by our DFT code. These values leave out spin–orbit coupling, which narrows the ground state's gap by 0.03 eV. DD-RSH-CAM's share of exact exchange falls from 100% at short range to 44% at long range, which is the inverse of the crystal's electronic permittivity, and is half way between at 0.3 Å. Where a band edge is made of d levels whose shell isn't full, DD-RSH-CAM's gap can be far too wide: by 1 to 3 eV in the monoxides from MnO to NiO (Liu et al., 2020, J. Phys.: Condens. Matter 32, 015502). In our tests it is 0.7 eV too wide in TiO₂, whose shell is empty, and in LiCoO₂, whose cobalt has no moment, it is 6.5 eV where HSE06 gives 4.2.", "As the Fermi level rises through the gap, the defect's charge goes from +1 to 0. (+1/0) lies 11.17 eV above the valence-band top and 2.02 eV below the conduction-band bottom. No negative state was found to be stable in the gap (but no starting structure put a second electron into the first one's distortion).", "Counting from the valence-band top, the study from r²SCAN's energies, in HSE06's gap of 9.1 eV, has (+1/0) at 7.39 eV. That puts (+1/0) 1.72 eV below HSE06's conduction-band bottom. That study's energy at a charge of 0 isn't plain r²SCAN's, whose self-interaction tends to spread a carrier. The trapped electron's energy is taken from its orbital, as calculated in the same structure without that carrier.", "At a charge of +1, it has 7 F at 2.58 to 3.06 Å and 1 Rb at 3.10 Å, and one Rb atom has moved 1.4 Å away from it. At a charge of 0, with one unpaired electron and 89% of the atoms' spin on one Hf, it has 6 F at 2.56 to 2.93 Å and 1 Rb at 3.09 Å, and one Rb atom has moved 1.5 Å away from it.", "With self-interaction taken out, the study in r²SCAN traps an electron 1.72 eV from the conduction-band bottom, at a charge of 0. Methods can differ by half an eV or more on such a carrier, even on one structure.", "The remaining notes are on the crystal's structure and ground state.", "The crystal's relaxation began in space group P2_1/c with 28 atoms in the primitive cell, and ended within 0.03 Å of the higher symmetry of space group Cmce."], "on_the_method": {"known_error": "This sort of defect wasn't checked systematically, but donors' levels deeper than 0.1 eV were 0.4 eV from measured ones on average, and anion vacancies' 0.2 eV."}}, "run_times": {"this_property": ["Our DFT code, r²SCAN DFPT permittivity and Born charges with their ground state (28 atoms, 3×3×3 k-mesh, further k-points of its own for the field's response): 33 s on 16 vCPUs (AMD EPYC).", "Our DFT code, RPA@r²SCAN dielectric matrix at one q-point with its ground state (28 atoms, 1 k-point, 1,743 empty bands, 150 eV screening cutoff): 57 s on 16 vCPUs (Intel Xeon).", "Our DFT code, DD-RSH-CAM single point (28 atoms, 20 k-points): 3.5 min on 16 vCPUs (Intel Xeon).", "Our DFT code, DD-RSH-CAM's screened stand-in single point with band energies (28 atoms, 20 k-points, bands at 3 k-points): 4.9 min on 16 vCPUs (Intel Xeon).", "Our DFT code, r²SCAN single point (28 atoms, 3×3×3 k-mesh): 22 s on 4 vCPUs (Intel Xeon).", "Our DFT code, r²SCAN single point (28 atoms, 90 k-points): 8 s on 16 vCPUs (AMD EPYC).", "Our DFT code, HSE06 single point with band energies (28 atoms, 20 k-points, bands at 3 k-points): 3.7 min on 16 vCPUs (AMD EPYC).", "Our DFT code, r²SCAN single point with band energies (28 atoms, 48 k-points, bands at 4 k-points): 14 s on 16 vCPUs (Intel Xeon).", "Our DFT code, r²SCAN DFPT Γ-point phonons, permittivity and Born charges with their ground state (28 atoms, 3×3×3 k-mesh, further k-points of its own for the field's response): 77 s on 16 vCPUs (AMD EPYC).", "pydefect, finite-size charge corrections, 15 runs: 2 to 4 s each on 4 vCPUs, summing to 39 s.", "Its runs, timed or not, include those on the perfect crystal, and the semilocal search for the defect's structures."]}}